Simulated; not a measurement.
{"formula": "InNpO4(OH)2", "space_group": "P-1", "property": "orbital make-up of the electronic states", "method": {"name": "r²SCAN, with Löwdin's projections of the states", "program": "our DFT code", "known_error": "In our tests on 61 crystals, our DFT code and VASP agreed within 0.05 eV on a centre and 1 point on a share nine times in ten, but another choice of orbitals often changes a share by 10 to 60% of itself, and typically moves a centre by 0.1 eV, or by 0.3 for an early metal's d and 0.7 for a metal's p."}, "notes": ["Our DFT code projects the states on free atoms' orbitals, made orthogonal by Löwdin's method, and our own script averages over energy, so counts and shares are approximate.", "A shell's centre is the mean energy of the middle 80% of its filled states, over all its element's atoms, and its marks are the means around their 10% and 90% points. Its count includes its share of the bonds, so a formally empty shell has one too.", "What a shell has below the lowest energy that is counted, as in the 2s bands of N, O and F, is left out, so its count can be short.", "Energies are from the valence-band top, and states are counted down to −12 eV, or −17 for In 5s. A shell may have gaps between its marks, so its centre is a mean and needn't be a level. Weight in a distant band can pull a mark far out, and the centre too.", "In reality the 5f states of Np are much changed by spin–orbit coupling and by correlation, which are left out, so their figures are only a rough guide.", "The shares of the highest filled and the lowest empty state are means over any states that are degenerate with them. Those within 0.3 eV can differ, since a flatter band nearby can outweigh that state.", "The rest of the states lies in shells that aren't named, such as most elements' outer s, or in no orbital, as between the atoms. Most metals' empty p shells aren't projected on, so their neighbours' counts and shares take in part of that weight.", "The d shell of Np is wide enough to take in part of the neighbours' states, so its weight in the filled states can be too high.", "These states are calculated without spin–orbit coupling, which would split In 5p.", "The remaining notes are on the crystal's structure and ground state.", "Where empty 5f levels set the gap, that in r²SCAN can be far narrower than a hybrid functional's, and we haven't tested it against measurement.", "With spin–orbit coupling a gap in r²SCAN is usually too narrow, so it needn't be nearer the real one than the gap without."], "structure": {"cell": {"a": 5.058, "b": 5.182, "c": 5.702, "alpha": 63.04, "beta": 67.53, "gamma": 64.31}, "sites": [["In", "1a", 0, 0, 0], ["Np", "1h", 0.5, 0.5, 0.5], ["O", "2i", 0.0783, 0.7576, 0.7574], ["O", "2i", 0.2665, 0.5828, 0.2667], ["O", "2i", 0.396, 0.1388, 0.7312], ["H", "2i", 0.1066, 0.2603, 0.2381]], "relaxed_in": "r²SCAN", "starting_structure": "a calculated one from the Alexandria database"}, "values": {"filled_shells": {"In 5s": {"electrons_per_atom": 0.5, "centre_eV": -5.46, "lower_mark_eV": -10.2, "upper_mark_eV": -3.1}, "In 5p": {"electrons_per_atom": 0.7, "centre_eV": -3.76, "lower_mark_eV": -5.6, "upper_mark_eV": -1.6}, "Np 6d": {"electrons_per_atom": 1.7, "centre_eV": -3.44, "lower_mark_eV": -5.2, "upper_mark_eV": -2.1}, "Np 5f": {"electrons_per_atom": 3.5, "centre_eV": -2.09, "lower_mark_eV": -3.6, "upper_mark_eV": -0.6}, "O 2p": {"electrons_per_atom": 4.6, "centre_eV": -2.48, "lower_mark_eV": -5.1, "upper_mark_eV": -0.7}, "H 1s": {"electrons_per_atom": 0.3, "centre_eV": -5.49, "lower_mark_eV": -6.0, "upper_mark_eV": -3.9}}, "shares_within_0.3_eV_of_the_valence_band_top_percent": {"O 2p": 81, "Np 5f": 13, "the rest": 6}, "shares_within_0.3_eV_of_the_conduction_band_bottom_percent": {"Np 5f": 99}, "shares_of_the_highest_filled_state_percent": {"O 2p": 80, "Np 5f": 15, "the rest": 5}, "shares_of_the_lowest_empty_state_percent": {"Np 5f": 100}}, "ground_state": {"method": "r²SCAN", "program": "our DFT code", "energy_above_hull_meV_per_atom": 63, "magnetic_order": "none"}, "run_times": {"this_property": ["Our DFT code, r²SCAN single point with density of states (10 atoms, 180 k-points, 1,859-point k-mesh for the density of states): 36 s on 16 vCPUs (Intel Xeon)."]}}